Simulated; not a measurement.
{"formula": "AmSeS", "space_group": "P2_1/c", "property": "magnetic ground state among collinear orders", "method": {"name": "r²SCAN", "program": "dft", "known_error": "On compounds of Ce, Yb and the actinides in our tests, it told rightly whether a magnet has a net moment or is an antiferromagnet in 29 of 41, and gave moments to 30 of 43 that have no magnetic order."}, "notes": ["The moments are spins alone, and a site's is that within a sphere whose radius is about 0.4 of its atom's shortest bond.", "The values with spin–orbit coupling rest on a further run, with no atom moved and the spins started along c. All the others leave it out.", "The polarisation is averaged over about 0.1 eV.", "One compound that might be among its lowest competing phases, Am₁₀Se₁₉ (structure by analogy, space group P4_2/n, with 58 atoms in its primitive cell), went uncalculated, so the energy above the hull may be too low.", "Nearly all the compounds of Am from which the hull is built are copies of like elements' compounds, so a missing competing phase is likelier than usual.", "A partly filled 5f shell has several states in r²SCAN, and a calculation can end in one that is up to 0.1 eV per atom above the lowest, with another gap and another ranking of the magnetic orders. In our tests against measurement, r²SCAN bound trivalent americium too weakly, by about 0.8 eV for each Am atom, and tetravalent by 0.4. So it can make americium divalent where it really isn't.", "The moments on americium are the spins alone, without the orbital moment. In trivalent americium, the usual kind, the orbital moment cancels the spin, so americium may really have no moment.", "The fillings of the 5f orbitals in these states weren't compared, so some of the difference between them may not be a coupling of the spins.", "r²SCAN can give a metal moments that are too large, or that the real one lacks, and can choose the wrong order."], "caution": "Some of these results are doubtful; see the notes after them.", "values": {"magnetic_order": "ferromagnetic", "kind_of_order_is_decided_in_this_method": true, "net_moment_μB_per_formula_unit": 6.19, "magnetisation_T": 1.07, "site_moments_μB": {"Am": 6.05, "Se": -0.08, "S": -0.16}, "spin_polarisation_at_fermi_level_percent": 91, "with_spin_orbit": {"sizes_of_spin_moments_μB": {"Am": 5.83, "S": 0.12}, "net_spin_moment_μB_per_formula_unit": 5.99}, "without_it_on_the_same_k_points": {"sizes_of_spin_moments_μB": {"Am": 6.06, "S": 0.15}, "net_spin_moment_μB_per_formula_unit": 6.18}, "list_of_orders": [{"order": "parallel spins", "energy_meV_per_magnetic_atom": 0}, {"order": "spins opposed in none of the Am–Am pairs at 4.00 Å, none at 4.03 Å, none at 4.41 Å, none at 5.63 Å, 3/5 at 5.73 Å and all at 5.78 Å", "energy_meV_per_magnetic_atom": 33}, {"order": "spins opposed in half of the Am–Am pairs at 4.00 Å, none at 4.03 Å, 1/6 at 4.41 Å, half at 5.63 Å, 2/5 at 5.73 Å and none at 5.78 Å", "energy_meV_per_magnetic_atom": 43}, {"order": "spins opposed in none of the Am–Am pairs at 4.00 Å, none at 4.03 Å, all at 4.41 Å, none at 5.63 Å, none at 5.73 Å and none at 5.78 Å", "energy_meV_per_magnetic_atom": 62}]}, "structure": {"cell": {"a": 8.386, "b": 4.029, "c": 8.008, "beta": 90.06}, "sites": [["Am", "4e", 0.2024, 0.2405, 0.3727], ["Se", "4e", 0.4991, 0.7069, 0.3789], ["S", "4e", 0.1353, 0.7451, 0.1242]], "relaxed_in": "r²SCAN", "starting_structure": "a guess, made by putting other elements into another crystal's structure, with its cell estimated from like compounds, by learned potentials and a fit to DFT's volumes"}, "ground_state": {"method": "r²SCAN", "program": "dft", "energy_above_hull_meV_per_atom": 0}, "notes_on_the_results": {"notes": ["By their coarse meshes of k-points, the list's energies can be several meV off.", "The pairs that S bridges at over 140° are Am–S–Am at 5.63 Å (157°) and 5.74 Å (158°).", "This is the lowest state found from 16 collinear starts. The list's distances and energies, per Am, are from rougher runs with fewer k-points, on the structure relaxed from parallel spins. With the two compared states relaxed and with the full k-points, the best other state lies 23 meV per Am higher. The list leaves out further states, from +66 up.", "r²SCAN puts the filled 5f levels of americium too high and the empty ones too low, which can close a gap, and then makes its magnetic order and spin polarisation unreliable."]}}